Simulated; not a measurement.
{"formula": "Ag2CuP2O7", "space_group": "C2/c", "property": "relaxed structure and formation energy", "method": {"name": "r²SCAN+U (U = 3 eV on Cu)", "program": "dft", "known_error": "On oxides, oxysalts and halides of mono- and divalent Cu in our tests, each left out of the fit of its elements' energies, it missed measured formation enthalpies by 0.02 eV per atom on average. Its competing phases and elements may have used one too. Put on one zero, their energies agreed within 0.13 meV per atom in nine of ten, but about one magnetic run in fifty ended in another state."}, "notes": ["The hull is built from a list of measured and predicted phases of these elements, in the same method. Most of those were relaxed by a learned potential and then loosely by DFT, which in a few left the potential's cell as it was.", "The energies of the metals with a U, and of O₂, F₂ and Cl₂, each have a shift that is fitted to measured formation enthalpies.", "A label such as O1 counts that element's sites, in the structure's order.", "The formation energy is relative to fcc Ag, Cu's fitted energy, black P (measured enthalpies usually start from red P or else from white P, which lies higher) and O₂'s fitted energy.", "Our list of phases has no other structure of this formula, so none was compared.", "In our tests on ten oxides and oxychlorides of divalent Cu, the gap in r²SCAN with a U missed measured ones by 0.4 eV on average, and was from 1.0 too narrow to 0.4 too wide.", "r²SCAN+U can choose the wrong magnetic order, or give one to a crystal that really has none.", "Where Cu is beyond divalent, the gap and the moments can be false: r²SCAN with a U gave both to LaCuO₃, whose films are paramagnetic metals (Wang et al., arXiv:2504.07369, 2025)."], "caution": "Some of these results are doubtful; see the notes after them.", "structure": {"cell": {"a": 16.059, "b": 5.428, "c": 8.526, "beta": 119.72}, "sites": [["Ag", "8f", 0.2356, 0.1609, 0.2857], ["Cu", "4a", 0, 0, 0], ["P", "8f", 0.1009, 0.3427, 0.8458], ["O", "4e", 0, 0.5091, 0.25], ["O", "8f", 0.1007, 0.1883, -0.0037], ["O", "8f", 0.1016, 0.1826, 0.6982], ["O", "8f", 0.1802, 0.4703, 0.4191]], "relaxed_in": "r²SCAN+U (U = 3 eV on Cu)", "before_relaxation": {"source": "a calculated one from the Materials Project", "space_group": "C2/c", "cell": {"a": 15.852, "b": 5.71, "c": 8.403, "beta": 117.14}, "sites": [["Ag", "8f", 0.2334, 0.1385, 0.2939], ["Cu", "4a", 0, 0, 0], ["P", "8f", 0.1003, 0.3354, 0.8439], ["O", "4e", 0, 0.5216, 0.25], ["O", "8f", 0.0997, 0.2002, 0.0028], ["O", "8f", 0.1019, 0.1698, 0.6994], ["O", "8f", 0.1804, 0.4878, 0.4057]]}}, "values": {"formation_energy_eV_per_atom": -1.698, "energy_above_hull_meV_per_atom": 0, "band_gap_eV": 1.52, "gap_is_direct": false, "least_direct_gap_eV": 1.58, "density_g_per_cm3": 4.66, "volume_Å3_per_atom": 13.45, "magnetic_order": "antiferromagnetic", "kind_of_order_is_decided_in_this_method": true, "net_moment_μB_per_formula_unit": 0.0, "dimensions_of_bonding": 3, "is_polar": false, "nearest_neighbours_Å": {"P–O": 1.5, "Cu–O": 1.93, "Ag–O": 2.3}, "neighbours": {"Ag": "6 O at 2.30 to 2.88 Å and 2 Ag at 2.87 Å [2 more O at 3.44 to 3.48 Å]", "Cu": "4 O (2 at 1.93 and 2 at 1.94 Å) [CuO₄ square, angles 86 to 94°]", "P": "4 O (1 at 1.50, 2 at 1.53 and 1 at 1.62 Å)", "O1": "2 P at 1.62 Å (120° apart)", "O2": "1 P at 1.53 Å, 1 Cu at 1.93 Å (P–O–Cu 131°) and 1 Ag at 2.35 Å", "O3": "1 P at 1.53 Å, 1 Cu at 1.94 Å (P–O–Cu 131°) and 2 Ag at 2.66 and 2.69 Å", "O4": "1 P at 1.50 Å and 3 Ag (1 at 2.30, 1 at 2.43 and 1 at 2.88 Å)"}, "shortest_distances_of_other_pairs_Å": {"Ag–Cu": 3.45}, "lowest_mixture_of_other_formulas": [{"formula": "Cu2P2O7", "space_group": "C2/c", "share_of_atoms": 0.458, "formation_energy_eV_per_atom": -1.918, "structure_is_from": "the Materials Project"}, {"formula": "Ag3PO4", "space_group": "C2/c", "share_of_atoms": 0.333, "formation_energy_eV_per_atom": -1.308, "structure_is_by_analogy": true}, {"formula": "AgPO3", "space_group": "P2_1/c", "share_of_atoms": 0.208, "formation_energy_eV_per_atom": -1.797, "structure_is_from": "the Materials Project"}], "energy_above_that_mixture_meV_per_atom": -9}, "notes_on_the_results": {"notes": ["DFT reaches this structure both by itself and after a learned potential has taken the relaxation's first steps. No distortion of lower symmetry was looked for, except any that an order of spins or orbitals brings, so the crystal may be unstable against one.", "The Ag₃PO₄ in the mixture lies 12 meV per atom below a measured form, which is in space group P-43n (COD 1007043).", "Occupations of the d shells' natural orbitals, out of 1 for each spin, with U = 3 eV on Cu: Cu, majority 1.00 × 3, 0.99, 0.98 and minority 1.00 × 3, 0.98, 0.32.", "The electrons with a U may settle in several states, and this is the lowest that a search found in this cell.", "The band gap is indirect, from a point near k = (0.17, 0.07, 0.4) to the zone-boundary point k = (1, 0, −0.5). The least direct gap lies at a point near k = (0.28, 0.13, 0.32). Here k is in the reciprocal axes of the conventional cell."]}, "run_times": {"relaxation_and_ground_state": ["The learned potential PET-MAD, first guess at the structure, which DFT may not use (24 atoms): 10 s on 4 vCPUs (Intel Xeon).", "r²SCAN+U single point, 18 runs (spin-polarised): from 9 s (24 atoms, 36 k-points, light settings) to 55 s (48 atoms, 18 k-points, light settings) on 16 vCPUs (AMD EPYC), summing to 6.4 min.", "r²SCAN+U single point (24 atoms, 36 k-points, light settings): 13 s on 4 vCPUs (AMD EPYC).", "r²SCAN+U search for the lowest filling of the orbitals, 3 runs (24 atoms, spin-polarised, light settings): from 22 s (10 k-points) to 34 s (9 k-points) on 4 vCPUs (AMD EPYC), summing to 90 s.", "r²SCAN+U relaxation, 2 runs (24 atoms, spin-polarised): 21 s (24 k-points, 7 steps) and 32 s (36 k-points, 8 steps) on 16 vCPUs (AMD EPYC).", "r²SCAN+U single point with band energies, 3 runs (24 atoms, 120 k-points, spin-polarised): from 27 s (bands at 15 k-points) to 63 s (bands at 149 k-points) on 16 vCPUs (AMD EPYC), summing to 2.3 min.", "Together these used 2.7 vCPU-hours."]}}